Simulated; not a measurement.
{"formula": "PbSeO3", "space_group": "P2_1/c", "property": "refractive index and optical absorption", "method": {"name": "r²SCAN by independent particles, moved to HSE06's gap, without excitons, local fields, phonons or spin–orbit coupling", "program": "dft", "known_error": "In our tests on 54 crystals with direct gaps over 1.2 eV, it missed the refractive index measured below the gap by 3% on average, while Abbe numbers were about a quarter too high, and absorption near the edge was often only half the measured."}, "notes": ["If p, d or f levels of Pb form a band edge, spin–orbit coupling mixes them, which can brighten a weak or forbidden transition, though not one that parity forbids, and can shrink the spread between polarisations.", "The onsets share the error of HSE06's gap. In our tests on 56 compounds of Tl, Pb or Bi, HSE06 without spin–orbit coupling missed the measured gap by 0.5 eV on average, and was usually too wide.", "Coordinates of k are in the reciprocal axes of the conventional cell.", "The remaining notes are on the crystal's structure and ground state.", "The gap in r²SCAN is typically 20 to 30% too narrow, by our tests.", "With spin–orbit coupling a gap in r²SCAN is usually too narrow, so it needn't be nearer the real one than the gap without."], "caution": "Some of these results are doubtful; see the notes after them.", "values": {"refractive_index_at_long_wavelengths": 2.08, "electronic_permittivity": 4.32, "refractive_index_at_589_nm": 2.13, "refractive_index_at_589_nm_by_polarisation": {"at 37° from c": 2.11, "along b": 2.11, "at 51° from a": 2.18}, "birefringence_at_long_wavelengths": 0.064, "birefringence_at_589_nm": 0.065, "abbe_number": 27, "onset_of_direct_absorption_at_1_per_μm_eV": 4.69, "onset_above_band_gap_eV": 0.17, "onset_of_direct_absorption_at_10_per_μm_eV": 4.95, "direct_absorption_at_589_nm_per_μm": 0, "efficiency_of_an_ideal_solar_cell_0.5_μm_thick_by_direct_absorption_percent": 0.0}, "measured": ["Measured on PbSeO3 (P21/m): refractive index 2.14 (mineral optics).", "Measured on PbSeO3 (P21/m): refractive index 2.12 (mineral optics)."], "structure": {"cell": {"a": 9.21, "b": 8.089, "c": 8.873, "beta": 103.71}, "sites": [["Pb", "4e", 0.0011, 0.1633, 0.1756], ["Pb", "4e", 0.3981, 0.6843, 0.7727], ["Se", "4e", 0.203, 0.5071, 0.0502], ["Se", "4e", 0.3217, 0.1006, 0.9417], ["O", "4e", 0.1304, 0.6761, 0.1244], ["O", "4e", 0.1329, 0.1283, 0.8739], ["O", "4e", 0.1551, 0.5561, 0.8564], ["O", "4e", 0.3269, 0.6104, 0.4572], ["O", "4e", 0.352, 0.156, 0.13], ["O", "4e", 0.3866, 0.5544, 0.1018]], "relaxed_in": "r²SCAN", "starting_structure": "a measured one from the Crystallography Open Database"}, "ground_state": {"method": "r²SCAN", "program": "dft", "energy_above_hull_meV_per_atom": 0, "magnetic_order": "none"}, "notes_on_the_results": {"notes": ["Every transition is moved up by 0.79 eV, which makes the least direct gap 4.65 eV, as in HSE06. The band gap in HSE06 is 4.52 eV, and without phonons nothing is absorbed between the two.", "The transition across r²SCAN's least direct gap, at a point near k = (0.06, 0.38, −0.09), is weak: its Kane energy 2|p|²/m is 0.03 eV, as a mean over polarisations. The first transition at that point whose mean Kane energy is 1 eV or more lies 1.16 eV higher.", "Some polarisation reaches 1 per μm at 4.67 eV, and at 4.85 eV all of them do, a spread of 0.19 eV. The first polarisation lies at 5° from a and the last at 28° from c, 81° apart.", "Up to 12 eV, the mean ε₂, smoothed by 0.1 eV, has a peak of 7.1 at 7.9 eV.", "Spin–orbit coupling, which is left out, narrows the least direct gap by 0.35 eV, and may move the onsets by as much.", "The remaining notes are on the crystal's structure and ground state.", "The ground state's band edges weren't searched for again with spin–orbit coupling, so its gap with that may be too wide."]}, "run_times": {"this_property": ["HSE06 single point with band energies (40 atoms, 12 k-points, bands at 9 k-points): 1.9 min on 16 vCPUs (Intel Xeon).", "r²SCAN single point with independent-particle optics (40 atoms, 24 k-points, 323 bands, k·p interpolation between the k-points): 44 s on 16 vCPUs (Intel Xeon).", "r²SCAN single point with independent-particle optics (40 atoms, 24 k-points, 1 k-point for the optics, 73 empty bands): 42 s on 16 vCPUs (Intel Xeon).", "Together these used 53 vCPU-minutes."]}}